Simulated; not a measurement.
{"formula": "TlAuS2", "space_group": "P4/mbm", "property": "orbital make-up of the electronic states", "method": {"name": "r²SCAN+rVV10, with Löwdin's projections of the states", "program": "our DFT code", "known_error": "In our tests on 61 crystals, our DFT code and VASP agreed within 0.05 eV on a centre and 1 point on a share nine times in ten, but another choice of orbitals often changes a share by 10 to 60% of itself, and typically moves a centre by 0.1 eV, or by 0.3 for an early metal's d and 0.7 for a metal's p."}, "notes": ["Our DFT code projects the states on free atoms' orbitals, made orthogonal by Löwdin's method, and our own script averages over energy, so counts and shares are approximate.", "A shell's centre is the mean energy of the middle 80% of its filled states, over all its element's atoms, and its marks are the means around their 10% and 90% points. Its count includes its share of the bonds, so a formally empty shell has one too.", "Energies are from the Fermi level, and states are counted down to −12 eV, or −17 for Tl 6s, Tl 6p and S 3p. A shell may have gaps between its marks, so its centre is a mean and needn't be a level. Weight in a distant band can pull a mark far out, and the centre too.", "Densities of states are of both spins, and are converged to about 5%, except beside narrow peaks and in dips. Those at the Fermi level are averaged over about 0.1 eV, so beside a steep edge they take in its tail.", "The rest of the states lies in shells that aren't named, such as most elements' outer s, or in no orbital, as between the atoms. Most metals' empty p shells aren't projected on, so their neighbours' counts and shares take in part of that weight.", "These states are calculated without spin–orbit coupling, which would split Au 5d and Tl 6p."], "caution": "The crystal's structure or ground state is in some doubt; see the notes after the results.", "values": {"filled_shells": {"Tl 6s": {"electrons_per_atom": 1.9, "centre_eV": -4.91, "lower_mark_eV": -7.3, "upper_mark_eV": -1.8}, "Tl 6p": {"electrons_per_atom": 1.0, "centre_eV": null, "lower_mark_eV": null, "upper_mark_eV": -1.8}, "Au 5d": {"electrons_per_atom": 9.1, "centre_eV": -5.39, "lower_mark_eV": -7.2, "upper_mark_eV": -3.3}, "S 3p": {"electrons_per_atom": 4.5, "centre_eV": -3.43, "lower_mark_eV": -7.0, "upper_mark_eV": -1.4}}, "states_at_the_fermi_level_per_eV_per_atom": 0.035, "mean_states_per_eV_per_atom_in_ranges_from_the_fermi_level": {"−1.5 to 0 eV": 0.28, "−0.3 to 0 eV": 0.024, "0 to 0.3 eV": 0.094, "0 to 1.5 eV": 0.33}, "shares_at_the_fermi_level_percent": {"S 3p": 58, "Au 5d": 18, "Tl 6p": 11, "Tl 6s": 7, "the rest": 7}, "states_at_the_fermi_level_per_eV_per_atom_of_its_element": {"Tl 6s": 0.009, "Tl 6p": 0.016, "Au 5d": 0.025, "S 3p": 0.041}}, "structure": {"cell": {"a": 7.451, "c": 3.491}, "sites": [["Tl", "2a", 0, 0, 0], ["Au", "2d", 0, 0.5, 0], ["S", "4h", 0.1512, 0.6512, 0.5]], "relaxed_in": "r²SCAN+rVV10", "starting_structure": "a calculated one, made by putting other elements into a structure from the Materials Project or the Crystallography Open Database and relaxing it with the learned potential PET-OMat"}, "ground_state": {"method": "r²SCAN+rVV10", "program": "our DFT code", "energy_above_hull_meV_per_atom": 10, "magnetic_order": "none"}, "notes_on_the_results": {"notes": ["Part of Tl 6p lies far down, among the s bands, which pull its lower mark down to −13.8 eV, and can pull its centre too, which comes out at −5.49 eV, so neither is given as a value.", "Within 1.5 eV of the Fermi level the density of states, per eV and atom and averaged over about 0.1 eV, is highest (1.05) at −1.40 eV. It stays above half of that from −1.58 to −1.18 eV, which reaches beyond those 1.5 eV. Within 1.5 eV of the Fermi level it is lowest (0.021) at −0.05 eV.", "The remaining notes are on the crystal's structure and ground state.", "The ground state's bands, in r²SCAN+rVV10, touch or overlap only slightly, and that functional can close a real gap."]}, "run_times": {"this_property": ["Our DFT code, r²SCAN+rVV10 single point with density of states (8 atoms, 250 k-points, 1,539-point k-mesh for the density of states): 16 s on 16 vCPUs (Intel Xeon)."]}}